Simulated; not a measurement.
{"formula": "Mg2Pt5Sn", "space_group": "Pbam", "property": "electric field gradients and quadrupole couplings", "method": {"name": "r²SCAN", "program": "dft", "known_error": "These runs use's own PAW data, which differ from the ground state's."}, "notes": ["The gradients are for atoms at rest. Vzz is the tensor's principal value of largest size. A coupling is the size of eQVzz/h, for the isotope's tabulated quadrupole moment Q (Stone, IAEA, INDC(NDS)-0833, 2021). A site's number counts its element's sites in the structure's order.", "Spin–orbit coupling is left out, which can move the gradients at and beside Pt and Sn. In our tests it moved some heavy elements' by next to nothing, and Bi's in Bi₂Se₃ by over half."], "caution": "Some of these results are doubtful; see the notes after them.", "structure": {"cell": {"a": 5.607, "b": 11.052, "c": 4.087}, "sites": [["Mg", "4g", 0.197, 0.1399, 0], ["Pt", "2b", 0, 0, 0.5], ["Pt", "4g", 0.2192, 0.3841, 0], ["Pt", "4h", 0.0435, 0.7462, 0.5], ["Sn", "2d", 0, 0.5, 0.5]], "relaxed_in": "r²SCAN", "starting_structure": "a calculated one from the Alexandria database"}, "values": {"sites": {"Mg": {"Vzz_1e21_V_per_m2": -0.54, "asymmetry": 0.99, "isotope": "25Mg", "quadrupole_coupling_size_MHz": 2.62, "highest_NQR_line_MHz": 0.695}, "Pt1": {"Vzz_1e21_V_per_m2": 18.0, "asymmetry": 0.28, "Vzz_axis": "at 52° to its shortest bond (to Mg)"}, "Pt2": {"Vzz_1e21_V_per_m2": 11.5, "asymmetry": 0.46, "Vzz_axis": "at 43° to its shortest bond (to Mg)"}, "Pt3": {"Vzz_1e21_V_per_m2": -9.52, "asymmetry": 0.16, "Vzz_axis": "at 65° to its shortest bond (to Sn)"}, "Sn": {"Vzz_1e21_V_per_m2": 8.1, "asymmetry": 0.34}}}, "ground_state": {"method": "r²SCAN", "program": "dft", "energy_above_hull_meV_per_atom": 0, "magnetic_order": "none"}, "notes_on_the_results": {"notes": ["By Löwdin's projections in the DFT code, Pt1's d orbitals hold 9.22 electrons, and dxy + dx²−y² − (dxz + dyz)/2 − dz² is −0.02, with z along the axis of Vzz; Pt2's d orbitals hold 9.21 electrons, and dxy + dx²−y² − (dxz + dyz)/2 − dz² is −0.03, with z along the axis of Vzz; Pt3's d orbitals hold 9.21 electrons, and dxy + dx²−y² − (dxz + dyz)/2 − dz² is +0.07, with z along the axis of Vzz. These counts move charge from anions to cations, so they compare only between sites with like neighbours, and to about 0.03 electron. A positive imbalance makes Vzz more positive, but uneven p orbitals, which aren't counted, often outweigh it.", "The gradient at Pt1, Pt2 and Pt3 is what is left of large parts that cancel.", "At Mg and Sn, a coarser mesh of k-points may change the gradient by up to a quarter, or by 0.04 × 10²¹ V/m² where it is small.", "We haven't compared a gradient at Pt1, Pt2 and Pt3 with measurement, so the known error doesn't cover it.", "Where the asymmetry is near 1, Vzz's sign and axis say little."]}, "run_times": {"this_property": ["r²SCAN single point with electric field gradients (16 atoms, 704 k-points): 1.9 min on 4 vCPUs (Intel Xeon).", "r²SCAN single point with electric field gradients on a coarser k-mesh as a check (16 atoms, 378 k-points): 2.4 min on 4 vCPUs (Intel Xeon).", "r²SCAN single point (16 atoms, 378 k-points): 28 s on 16 vCPUs (AMD EPYC).", "Together these used 25 vCPU-minutes."]}}